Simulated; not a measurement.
{"film": "amorphous InGaZnO₄ (cooled at 3 K/ps)", "defect": "one Cl in place of an O", "series": "Cl atoms in place of O in amorphous InGaZnO₄ (cooled at 3 K/ps), from site to site", "method": "Plane-wave PAW DFT in our DFT code, at the one k-point (¼, ¼, ¼) and at the film's own fixed lattice. r²SCAN found the structures, with the middle of a smooth cutoff at 330 eV in the searches and then at 540 eV. HSE06, DD-PBE0 and HISS are single points at those structures, at 510 eV. DD-PBE0 has 1/ε∞ = 0.275 of exact exchange, by the film's calculated ε∞, and HISS is a double range-separated hybrid. An even number of electrons was relaxed without spin, and then tested for a lower magnetic state in r²SCAN, but not in the hybrids. \"HSE06, relaxed\" is no single point, but has each structure converged again in HSE06. At each charge DFT relaxed starting structures about the site. Where a first round of those gave a form of the wanted sort, with an even number of electrons, a learned potential proposed more. The lowest form of that sort was taken, which needn't be the lowest in the cell. Where hops were searched, it then settled, step by step, into any lower minimum that it reaches with its charge kept, either over less than 0.2 eV or, if that minimum is no hop away, by a way no higher than its lowest hop. The film wasn't annealed about it. At +1 it's the ion Cl⁻ at the chosen O's site, or within 2.5 Å of it. At −1, r²SCAN searched for a form that traps two further electrons on metals, of which one lies within 4.2 Å of that site or of the ion. Where there is none, or the level (+1/−1) lies over the conduction edge, it's a shallow donor as far as this search shows, and any such trap is at most metastable. Its starts had the ion at or beside its site, so that form and level are for an ion that has had no time to diffuse away. Parting into a neutral vacancy and a distant ion is often lower, and is estimated apart, where both were calculated. That adds the vacancy's formation energy to that of the added ion that is its cell's lowest in r²SCAN, with no interaction or barrier. Charge 0 wasn't searched, since all three traps of one electron that we tested gave it to the band in a larger cell. A formation energy has the Fermi level at the same method's conduction edge, counts Cl from ½Cl₂ and O from ½O₂ at rest, and has Kumagai and Oba's correction for a charge's images. A level (q/q′) is the Fermi level at which those charges' lowest forms tie. Unless they say otherwise, levels are counted from the same method's conduction edge in the perfect cell, with its atoms at rest, so a positive one is in the band. The valence edge is that cell's highest filled level, and a level under it means that the holes would rather be in the band. Two charges' forms may lie at different places, and what is calculated from both then includes the energy of that move. The edges are from a 2×2×2 mesh through Γ. Electrons that spread over more than a quarter of the atoms are the band's, and give no value. Atoms' charges and spins, lengths and harmonic wavenumbers are r²SCAN's, the last with all but the defect's own atoms held. A free energy adds the ideal gases, those atoms' modes and an O₂'s spin states, less the chosen O's three modes for each O of the film that those atoms include or replace, and no other change in the film's vibrations or edges. To see whether the glass itself had relaxed, each of r²SCAN's forms was undone and relaxed, which can miss a gain. A form one hop away wasn't, and may include one. It's the end of a hop that was recorded, and others may end lower. In, Ga and Zn count as bonded to O, F or N within 2.65, 2.35 and 2.5 Å, and to Cl within 0.35 more. Two anions are bonded within 2.1 Å, or 2.3 with Cl. A metal's count of O leaves out an added O₂. Its bond to O is broken or made if it passes that length by 0.15 Å on both sides. Coordinates are in Å from the middle of the defect's anions, or from the O that has most of a lone hole, as are a form's distances to the chosen site and to other forms. The film's change leaves out any atom that is added or taken out, with its bonds.", "film's_making": "The film is modelled by 8 cubic, periodic and stoichiometric cells of 168 atoms, with no surface and no hydrogen of their own. A learned potential cooled each from a melt, at 3 K/ps from 1,900 to 700 K, at no pressure. r²SCAN relaxed the cells to zero pressure, though a cube keeps a shear stress of about 1 GPa, and aged them: it put a vacancy (neutral, and +2) or a proton at each O, or a hydride beside each metal atom, relaxed, undid that and relaxed again, and kept any form that was over 0.04 eV lower with no O–O or metal–metal bond. A wider search can still find lower ones. A sputtered or ALD film isn't made so, and its structure may differ.", "known_errors": "At 30 sites of ten such defects in three compositions, r²SCAN's search was repeated with up to twice the starts and other random shakes. Of their 55 forms, 51 kept their energy within 0.05 eV. The other four differed by 0.3 to 0.5 eV (20 to 35% of r²SCAN's mean gap), two each way, so a search can miss a lower form. The two that fell were among the five traps beside F or Cl, so the level (+1/−1) may well be too high, there by 0.15 eV. In cells four times as large, relaxed again in r²SCAN at the lower cutoff and with no new search, 55 formation energies moved by 0.13 eV, and 39 levels by 0.12 (root mean squares; both about 9% of that gap). Those of charged added O, of two holes and of two trapped electrons moved by up to 0.5. At the same structures, 16 r²SCAN levels differed in VASP by 0.04 eV, and 47 formation energies by 0.08 (root mean squares; 3 and 6% of that gap). At 15 sites this defect's formation energy at +1 was higher there, by 0.13 eV (9%) on average, for a reason that we haven't traced. From each method's conduction edge, 27 two-electron levels of added O, and of N, F or Cl in an O's place, lay on average 0.60 eV higher in r²SCAN than in the RPA with G₀W₀'s edge, and 0.42 higher in HSE06 (20 and 14% of G₀W₀'s gap). DD-PBE0's and HISS's differed from the RPA's by 2 and 4% of it (root mean squares).", "lab_check": "No energy or level of this defect in an amorphous film was compared with a measurement, so those and their trends with composition are unchecked. In crystals, the enthalpies of making ZnCl₂, GaCl₃ and InCl₃ from their metals' oxides and Cl₂, with O₂ given off, were compared with measured ones, at 298 K and with r²SCAN's harmonic modes. HSE06's were 0.06 eV off for each Cl (a root mean square; 25% of these small enthalpies), within our bar of 0.2 eV, r²SCAN's 28%, DD-PBE0's 24% and HISS's 9%. HSE06's changes between metals were off by 12% of the measured changes, within our bar of 50%. None has dispersion, which would lower these open crystals, so errors may cancel there. HSE06's gap of amorphous InGaZnO₄ is 21% under measured ones, and DD-PBE0's and HISS's are 8 to 9% over.", "cell": {"atoms": "In24 Ga24 Zn24 O96", "side_Å": 12.76, "film's_density_g/cm³": 5.88}, "site": "cell 4, site 88 (In2Ga), an O that was chosen at random, apart from its cell's others", "that_O_in_the_perfect_film": {"its_metals_(and_how_many_O_each_has)": "Ga at 1.84 Å (4 O), In at 2.06 Å (6 O), In at 2.12 Å (6 O)", "Bader_charge_e": -1.28, "electron's_potential_energy_over_the_mean_at_O_eV": -0.09, "atoms_within_3.5_Å_of_it_xyz": "O 0.00 0.00 0.00; Ga 0.22 1.54 0.99; In 0.09 0.11 -2.05; In 1.08 -1.75 0.49; O -1.36 2.35 0.60; O 2.43 -0.43 1.49; O 1.91 -1.32 -1.75; O 0.00 -1.79 2.40; O 1.77 1.52 -2.05; O 0.37 1.35 2.81; O -2.29 -2.16 0.17; O -3.16 0.53 -0.47; Ga -2.80 -1.07 -1.27; O -1.57 -1.18 -2.61; O 1.59 2.84 0.59; Zn -2.24 -1.48 2.15"}, "cell's_gap_eV": {"r²SCAN": 1.55, "HSE06": 2.65, "DD-PBE0": 3.59, "HISS": 3.59, "HSE06, relaxed": 2.69}, "calculated_static_permittivity_in_the_correction": 12.8, "charges": [{"charge": "+1", "starting_structures": "22, of which 1 went to another place or bonding", "it_is": "a chloride ion", "its_anions": [{"atom": "Cl", "its_metals_(and_how_many_O_each_has)": "Ga at 2.30 Å (3 O), In at 2.49 Å (5 O), In at 2.63 Å (5 O)", "Bader_charge_e": -0.61}], "from_the_chosen_site_Å": 0.51, "film's_change": {"furthest_move": "Zn by 1.21 Å", "move_over_0.5_Å": "2 Zn", "bonds_broken": "2 Zn–O", "bonds_made": "3 Zn–O"}, "atoms_within_3.5_Å_xyz": "Cl 0.00 0.00 0.00; Ga 0.60 2.03 0.91; In 0.45 0.27 -2.44; In 1.88 -1.84 0.07; O -1.00 2.61 0.35; O 0.67 -1.81 2.07; O -1.97 -2.06 -0.15; O -2.81 0.67 -0.78; Zn -1.94 -1.42 1.87; Ga -2.46 -0.94 -1.60; O 2.10 -1.05 -2.02; O 2.90 -0.32 1.13; O 0.85 1.53 2.62; O -1.20 -1.05 -2.91", "its_own_atoms'_wavenumbers_cm⁻¹": [292, 256, 221], "formation_energy_eV": {"r²SCAN": 2.09, "HSE06": 2.37, "DD-PBE0": 2.75, "HISS": 2.81, "HSE06, relaxed": 2.4}, "of_which_the_images'_correction_in_r²SCAN_eV": 0.1, "to_add_for_a_free_energy_eV": {"against": "1 bar of Cl₂ and 0.2 bar of O₂", "100 °C": -0.03}}, {"charge": "−1", "starting_structures": "54, of which 21 shared their charge with a band, or had no bond to hold it", "it_is": "a chloride ion, with two electrons trapped near it", "its_anions": [{"atom": "Cl", "its_metals_(and_how_many_O_each_has)": "Zn at 2.30 Å (3 O), Zn at 2.51 Å (3 O), In at 2.69 Å (5 O)", "Bader_charge_e": -0.66}], "trapped_electrons": {"of_the_highest_filled_level": "Ga with 3 O has 18% (and gains 0.71 e), In with 5 O has 14% (and gains 0.51 e)", "closest_of_those_metals": "Ga–In at 2.59 Å, against 3.36 in the perfect film"}, "from_the_chosen_site_Å": 2.93, "film's_change": {"furthest_move": "O by 2.18 Å", "move_over_0.5_Å": "9 O, 2 Ga, 8 Zn and 2 In", "bonds_broken": "3 In–O, 1 Ga–O and 11 Zn–O", "bonds_made": "1 In–O, 2 Ga–O and 11 Zn–O"}, "atoms_within_3.5_Å_xyz": "Cl 0.00 0.00 0.00; Zn -0.12 1.62 1.63; Zn 2.22 0.72 -0.92; In 0.34 -2.42 1.14; O 1.37 -2.41 -0.70; O -0.86 2.88 0.39; Ga -2.44 -1.10 -1.54; O 1.37 2.03 -1.93; O -2.79 -1.39 0.20; Ga -0.14 3.01 -1.24; O 1.82 -1.47 2.35; O -2.83 0.70 -1.62; O 1.73 1.66 2.39; O -0.99 -1.76 2.73", "its_own_atoms'_wavenumbers_cm⁻¹": [266, 182, 165], "trapped_electrons'_Kohn–Sham_level_from_the_conduction_edge_eV": {"r²SCAN": -0.89, "HSE06": -1.61, "DD-PBE0": -2.48, "HISS": -2.28, "HSE06, relaxed": -1.62}, "formation_energy_eV": {"r²SCAN": 3.82, "HSE06": 3.74, "DD-PBE0": 3.34, "HISS": 3.63, "HSE06, relaxed": 3.71}, "of_which_the_images'_correction_in_r²SCAN_eV": 0.13, "to_add_for_a_free_energy_eV": {"against": "1 bar of Cl₂ and 0.2 bar of O₂"}}], "between_the_charges'_forms_in_r²SCAN_Å": {"+1 and −1": 3.0}, "levels_from_the_conduction_edge_eV": {"(+1/−1)": {"r²SCAN": 0.87, "HSE06": 0.68, "DD-PBE0": 0.29, "HISS": 0.41, "HSE06, relaxed": 0.65}}, "stablest_of_these_charges_at_the_conduction_edge,_before_any_hop": {"r²SCAN": "+1", "HSE06": "+1", "DD-PBE0": "+1", "HISS": "+1", "HSE06, relaxed": "+1"}, "those_methods_agree_on_it": true, "formation_energy_of_this_site's_bare_vacancy,_before_any_settling_elsewhere,_by_charge_eV": {"+2": {"r²SCAN": 3.47, "HSE06": 3.74, "DD-PBE0": 4.62, "HISS": 5.06, "HSE06, relaxed": 3.78}, "0": {"r²SCAN": 3.78, "HSE06": 3.61, "DD-PBE0": 3.68, "HISS": 4.09, "HSE06, relaxed": 3.61}}, "energy_of_filling_it_from_½Cl₂,_with_electrons_at_the_conduction_edge_eV": {"from charge 0 to +1": {"r²SCAN": -1.69, "HSE06": -1.24, "DD-PBE0": -0.93, "HISS": -1.28, "HSE06, relaxed": -1.21}, "from charge +2 to +1": {"r²SCAN": -1.39, "HSE06": -1.37, "DD-PBE0": -1.87, "HISS": -2.25, "HSE06, relaxed": -1.38}}, "if_it_parts_into_that_vacancy_and_a_distant_ion": {"added_ions_compared_in_this_cell": 1, "formation_energy_of_the_lowest_at_−1_eV": {"r²SCAN": -0.9, "HSE06": -0.71, "DD-PBE0": -1.15, "HISS": -1.26, "HSE06, relaxed": -0.73}, "its_sum_with_the_neutral_vacancy's_eV": {"r²SCAN": 2.88, "HSE06": 2.91, "DD-PBE0": 2.52, "HISS": 2.83, "HSE06, relaxed": 2.87}, "that_sum_over_the_searched_form_at_−1_eV": {"r²SCAN": -0.94, "HSE06": -0.83, "DD-PBE0": -0.82, "HISS": -0.8, "HSE06, relaxed": -0.83}, "level_(+1/−1)_with_that_sum,_from_the_conduction_edge_eV": {"r²SCAN": 0.4, "HSE06": 0.27, "DD-PBE0": -0.11, "HISS": 0.01, "HSE06, relaxed": 0.24}}, "notes": ["At charge −1 the ion lies 2.9 Å from its site, so that form may be better seen as an added ion near a neutral vacancy.", "At charge −1, the film doesn't go back once the defect is undone, but in r²SCAN stays 0.46 eV over where it began.", "In r²SCAN, HSE06, DD-PBE0, HISS and relaxed HSE06 it's a shallow donor here, unless the ion can leave its site behind, and this form at −1 is at most metastable."], "note_on_the_runs": "A run of rough relaxations has up to four, with the time of all and the steps of the longest.", "run_times": ["rough r²SCAN relaxations of a search, in our DFT code, 31 runs (168 atoms): 92 to 1,631 s each on 4 vCPUs (AMD EPYC, Intel Xeon).", "relaxations with a learned potential, and not DFT (168 atoms): 7 s on one shared H100.", "r²SCAN relaxation and single point, in our DFT code, 5 runs (168 atoms): 226 to 678 s each on 8 vCPUs (AMD EPYC, Intel Xeon).", "single points in HSE06, DD-PBE0, HISS, with the search for lower states, in our DFT code, 2 runs (168 atoms): 42 to 55 s each on one H100.", "HSE06 relaxation and single point, in our DFT code, 2 runs (168 atoms): 23 to 24 s each on one H100.", "r²SCAN force constants by finite differences, in our DFT code, 3 runs (168 atoms): 193 to 326 s each on 8 vCPUs (AMD EPYC, Intel Xeon).", "the molecule Cl₂ in each method, with its modes, in our DFT code (2 atoms): 314 s on 8 vCPUs (Intel Xeon).", "the molecule O₂ in each method, in our DFT code (2 atoms): 256 s on 8 vCPUs (AMD EPYC).", "rough r²SCAN relaxations of a search, in our DFT code (168 atoms): 49 s on 8 vCPUs (AMD EPYC).", "single points in HSE06, DD-PBE0, HISS, with the search for lower states, in our DFT code (168 atoms): 43 s on one H200.", "HSE06 relaxation and single point, in our DFT code (168 atoms): 19 s on one H200.", "single points in r²SCAN, HSE06, DD-PBE0, HISS, with the search for lower states, in our DFT code (168 atoms): 173 s on one H200.", "single points in HSE06, with the search for lower states, in our DFT code (168 atoms): 38 s on one H200."]}